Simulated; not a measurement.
{"formula": "TiNbMoIr", "space_group": "F-43m", "property": "plasma frequency and Fermi velocity", "method": {"name": "r²SCAN", "program": "The DFT code and BoltzTraP2 26.3.1", "known_error": "In our tests on 28 metals, its plasma frequencies missed the measured ones by 13% in the median and were mostly too high, most of all in the magnets Fe and FeSn, at 1.7 and 2.6 times the measured."}, "notes": ["BoltzTraP2 interpolated the bands from 4960 irreducible k-points. The sums over the Fermi surface are at 300 K, without spin–orbit coupling. The plasma frequency is Drude's, unscreened. All electrons are taken to have one mean free path λ, which isn't calculated. Correlations that make electrons heavier are left out."], "structure": {"cell": {"a": 6.31}, "sites": [["Ti", "4a", 0, 0, 0], ["Nb", "4b", 0.5, 0.5, 0.5], ["Mo", "4c", 0.25, 0.25, 0.25], ["Ir", "4d", 0.75, 0.75, 0.75]], "relaxed_in": "r²SCAN", "starting_structure": "a calculated one from the Open Quantum Materials Database"}, "values": {"plasma_frequency_eV": 3.91, "rms_fermi_velocity_1e5_m_per_s": 5.48, "resistivity_times_mean_free_path_1e-16_ohm_m2": 19.2}, "ground_state": {"method": "r²SCAN", "program": "dft", "energy_above_hull_meV_per_atom": 0, "magnetic_order": "none"}, "notes_on_the_results": {"notes": ["On their own k-mesh, these sums have 0.31 states per eV and atom at the Fermi level."]}, "run_times": {"this_property": ["r²SCAN single point with band energies, 9 runs (4 atoms, 9×9×9 k-mesh): from 7 s (bands at 56 k-points) to 20 s (bands at 320 k-points) on 4 vCPUs (AMD EPYC), summing to 2.2 min.", "r²SCAN single point with band energies, 3 runs (4 atoms, 9×9×9 k-mesh): from 16 s to 20 s (both of those: bands at 2,480 k-points) on 16 vCPUs (AMD EPYC), summing to 54 s.", "BoltzTraP2, band interpolation and Boltzmann transport, 5 runs (4 atoms, 4 bands): from 9 s (56 irreducible k-points) to 76 s (1,771 irreducible k-points) on 4 vCPUs (AMD EPYC), summing to 2.1 min.", "BoltzTraP2, band interpolation and Boltzmann transport (4 atoms, 4 bands, 4,960 irreducible k-points): 5.1 min on 32 vCPUs (AMD EPYC).", "Together these used 3.2 vCPU-hours."]}}